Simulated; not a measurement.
{"formula": "Ba3Mg", "space_group": "P4/mmm", "property": "plasma frequency and Fermi velocity", "method": {"name": "r²SCAN", "program": "The DFT code and BoltzTraP2 26.3.1", "known_error": "In our tests on 28 metals, its plasma frequencies missed the measured ones by 13% in the median and were mostly too high, most of all in the magnets Fe and FeSn, at 1.7 and 2.6 times the measured."}, "notes": ["BoltzTraP2 interpolated the bands from 243 irreducible k-points. The sums over the Fermi surface are at 300 K, without spin–orbit coupling. The plasma frequency is Drude's, unscreened. All electrons are taken to have one mean free path λ, which isn't calculated. Correlations that make electrons heavier are left out.", "These are the figures of the magnetic order that is given, and can change much with that order."], "caution": "The crystal's structure or ground state is in some doubt; see the notes after the results.", "structure": {"cell": {"a": 4.434, "c": 11.25}, "sites": [["Ba", "1a", 0, 0, 0], ["Ba", "2h", 0.5, 0.5, 0.3139], ["Mg", "1b", 0, 0, 0.5]], "relaxed_in": "r²SCAN", "starting_structure": "a calculated one from the Alexandria database"}, "values": {"plasma_frequency_eV": 2.58, "rms_fermi_velocity_1e5_m_per_s": 3.82, "resistivity_times_mean_free_path_1e-16_ohm_m2": 29.4, "lowest_plasma_frequency_eV": 2.11, "highest_plasma_frequency_eV": 2.78, "resistivity_times_mean_free_path_along_best_axis_1e-16_ohm_m2": 25.8, "resistivity_times_mean_free_path_along_worst_axis_1e-16_ohm_m2": 40.8}, "ground_state": {"method": "r²SCAN", "program": "dft", "energy_above_hull_meV_per_atom": 10, "magnetic_order": "ferrimagnetic", "kind_of_order_is_decided_in_this_method": false}, "notes_on_the_results": {"notes": ["The plasma frequency is 2.78 eV in the ab plane and 2.11 along c, with a root mean square of 2.58.", "The resistivity times λ is 25.8 × 10⁻¹⁶ Ω m² in the ab plane and 40.8 along c, with a harmonic mean of 29.4.", "The mean plasma frequency is 1.74 eV for the majority spin and 1.90 eV for the minority spin, which add in squares. In these sums the two spins have 0.38 and 0.58 states per eV and atom, with root-mean-square velocities of 4.12 and 3.62 × 10⁵ m/s. With one relaxation time, the current's spin polarisation is 9%, in favour of the minority spin.", "The remaining notes are on the crystal's structure and ground state.", "DFT often gives a metal weak moments that the real one lacks, so this one's may not be real."]}, "run_times": {"this_property": ["r²SCAN single point with band energies, 5 runs (4 atoms, 968 k-points, spin-polarised): from 18 s (bands at 105 k-points) to 23 s (bands at 320 k-points) on 16 vCPUs (AMD EPYC), summing to 1.8 min.", "BoltzTraP2, band interpolation and Boltzmann transport, 3 runs (4 atoms): from 5 s (9 bands, 45 irreducible k-points) to 5 s (10 bands, 243 irreducible k-points) on 4 vCPUs (AMD EPYC), summing to 15 s.", "Together these used 30 vCPU-minutes."]}}